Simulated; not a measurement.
{"formula": "Ca6Pd2Bi", "space_group": "Immm", "property": "Bader charges", "method": {"name": "r²SCAN, with Bader's analysis of the density", "program": "our DFT code", "known_error": "In our tests on over 100 crystals, our DFT code's and VASP's mean charges of an element differed by 0.01 e in the median, and by about 0.3 e at most, in perchlorates, where our DFT code's match a calculation with all the electrons."}, "notes": ["Sites are numbered by element in the order of the structure's list, and are given only where an element's atoms differ by 0.05 e or more.", "A Bader charge is not an oxidation state: in a salt it's usually smaller, and in an alloy it also counts how the atoms share the space.", "Our own script averages the atoms' charges, and gives any maximum of the density on a bond between two like atoms of a non-metal or metalloid to those atoms.", "Electrons between the atoms, as in an electride, count as an atom's unless the density has a maximum there.", "The values leave out spin–orbit coupling."], "caution": "Some of these results are doubtful; see the notes after them.", "values": {"mean_charges_e": {"Ca": null, "Pd": -2.14, "Bi": -2.16}, "charges_of_unlike_sites_e": {"Pd1": -2.01, "Pd2": -2.26, "Bi1": -2.37, "Bi2": -1.95}, "mean_basin_volumes_Å3": {"Ca": 18.2, "Pd": 41.4, "Bi": 60.7}, "electrons_outside_the_atoms_per_formula_unit": null}, "structure": {"cell": {"a": 9.684, "b": 10.24, "c": 10.776}, "sites": [["Ca", "8l", 0, 0.2914, 0.2351], ["Ca", "8m", 0.1911, 0, 0.1676], ["Ca", "8n", 0.288, 0.3212, 0], ["Pd", "4g", 0, 0.1479, 0], ["Pd", "4i", 0, 0, 0.3731], ["Bi", "2b", 0, 0.5, 0.5], ["Bi", "2d", 0.5, 0, 0.5]], "relaxed_in": "r²SCAN", "starting_structure": "a calculated one from the Alexandria database"}, "ground_state": {"method": "r²SCAN", "program": "our DFT code", "energy_above_hull_meV_per_atom": 59, "magnetic_order": "none"}, "notes_on_the_results": {"notes": ["The density has maxima away from the nuclei, whose 0.84 electrons per formula unit belong to no atom.", "Some are so faint that a small change of the density could remove them. Ca has +1.21 e with them and about +1.07 without, so its charge is not settled.", "The basins leave out 6% of the cell, where the density is under 0.001 electrons per bohr³ or belongs to no atom."]}, "run_times": {"this_property": ["Our DFT code, r²SCAN single point with Bader charges (18 atoms, 192 k-points): 37 s on 16 vCPUs (Intel Xeon)."]}}